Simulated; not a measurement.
{"formula": "C16H19N2Sb", "space_group": "P-1", "property": "refractive index and optical absorption", "method": {"name": "r²SCAN+rVV10 by independent particles, moved to HSE06's gap, without excitons, local fields, phonons or spin–orbit coupling", "program": "dft", "known_error": "In our tests on three crystals of molecules or rare-gas atoms the refractive index was 6 to 9% too high, partly because their relaxed cells are denser than the measured ones."}, "notes": ["Local fields, which are strong in a molecule or a molecular ion, would lower the index most along its bonds, and can halve the birefringence. If p, d or f levels of Sb form a band edge, spin–orbit coupling mixes them, which can brighten a weak or forbidden transition, though not one that parity forbids, and can shrink the spread between polarisations.", "The onsets rest on HSE06's gap, which is too narrow in such crystals, and leave out excitons, which lower a real edge and so take back much of that error, or reverse it. In our two tests, that gap lay 0.3 and 0.4 eV above the measured edge of absorption.", "Coordinates of k are in the reciprocal axes of the conventional cell.", "The remaining notes are on the crystal's structure and ground state.", "In a crystal of molecules, the gap in r²SCAN+rVV10 was typically 35 to 45% narrower than by G₀W₀ in our tests."], "caution": "Some of these results are doubtful; see the notes after them.", "values": {"refractive_index_at_long_wavelengths": 1.87, "electronic_permittivity": 3.49, "refractive_index_at_589_nm": 1.94, "refractive_index_at_589_nm_by_polarisation": {"at 23° from a": 1.78, "at 62° from c": 2.01, "at 34° from c": 2.03}, "birefringence_at_long_wavelengths": 0.211, "birefringence_at_589_nm": 0.253, "abbe_number": 12, "onset_of_direct_absorption_at_1_per_μm_eV": 3.05, "onset_above_band_gap_eV": 0.03, "onset_of_direct_absorption_at_10_per_μm_eV": 3.09, "direct_absorption_at_589_nm_per_μm": 0, "efficiency_of_an_ideal_solar_cell_0.5_μm_thick_by_direct_absorption_percent": 2.4}, "structure": {"cell": {"a": 7.868, "b": 9.682, "c": 10.791, "alpha": 101.34, "beta": 110.46, "gamma": 107.15}, "sites": [["N", "2i", 0.065, 0.0796, 0.1293], ["N", "2i", 0.0566, 0.2721, 0.9551], ["H", "2i", 0.0741, 0.8633, 0.4899], ["H", "2i", 0.0993, 0.6504, 0.6654], ["H", "2i", 0.1777, 0.3131, 0.048], ["H", "2i", 0.1807, 0.6004, 0.4381], ["H", "2i", 0.2124, 0.9171, 0.3232], ["H", "2i", 0.2325, 0.1105, 0.838], ["H", "2i", 0.2636, 0.3278, 0.6685], ["H", "2i", 0.3075, 0.5585, 0.162], ["H", "2i", 0.3029, 0.0526, 0.7033], ["H", "2i", 0.3187, 0.9616, 0.8311], ["H", "2i", 0.3471, 0.8392, 0.4364], ["H", "2i", 0.358, 0.7241, 0.9094], ["H", "2i", 0.3614, 0.8303, 0.2769], ["H", "2i", 0.4076, 0.2888, 0.2052], ["H", "2i", 0.4109, 0.6056, 0.6209], ["H", "2i", 0.4554, 0.4897, 0.0979], ["H", "2i", 0.4804, 0.6804, 0.1204], ["H", "2i", 0.5142, 0.3917, 0.5752], ["H", "2i", 0.4679, 0.8022, 0.6937], ["C", "2i", 0.0339, 0.1687, 0.4692], ["C", "2i", 0.0223, 0.8984, 0.673], ["C", "2i", 0.0584, 0.3723, 0.88], ["C", "2i", 0.07, 0.5666, 0.3314], ["C", "2i", 0.0882, 0.5746, 0.7263], ["C", "2i", 0.0882, 0.669, 0.2578], ["C", "2i", 0.1171, 0.1425, 0.2725], ["C", "2i", 0.2248, 0.2743, 0.5588], ["C", "2i", 0.2182, 0.5175, 0.9408], ["C", "2i", 0.231, 0.6151, 0.8624], ["C", "2i", 0.23, 0.0119, 0.7663], ["C", "2i", 0.2601, 0.8214, 0.3263], ["C", "2i", 0.3134, 0.2455, 0.3642], ["C", "2i", 0.3637, 0.3104, 0.5061], ["C", "2i", 0.3728, 0.5637, 0.0875], ["C", "2i", 0.468, 0.2842, 0.3113], ["Sb", "2i", 0.1484, 0.916, 0.0423]], "relaxed_in": "r²SCAN+rVV10", "starting_structure": "a measured one from the Crystallography Open Database"}, "ground_state": {"method": "r²SCAN+rVV10", "program": "dft", "energy_above_hull_meV_per_atom": 140, "magnetic_order": "none"}, "notes_on_the_results": {"notes": ["Every transition is moved up by 0.68 eV, which makes the least direct gap 3.05 eV, as in HSE06. The band gap in HSE06 is 3.02 eV, and without phonons nothing is absorbed between the two.", "The transition across r²SCAN+rVV10's least direct gap, at the zone-boundary point k = (0, 0, 0.5), is weak: its Kane energy 2|p|²/m is 0.61 eV, as a mean over polarisations. The first transition at that point whose mean Kane energy is 1 eV or more lies 1.11 eV higher. But absorption is strong just above that gap, so the transition across the least direct gap doesn't describe the edge.", "Some polarisation reaches 1 per μm at 3.05 eV, but from 3.29 to 3.53 eV none does, and only at 4.12 eV do they all. The first polarisation lies at 17° from b and the last at 18° from a, 85° apart. In between, the strongest absorption falls back to 0.00 per μm, at 3.40 eV.", "Up to 10 eV, the mean ε₂, smoothed by 0.1 eV, has peaks of 1.4 at 3.2 eV, 4.4 at 5.6 eV and 1.4 at 7.8 eV.", "Sunlight (AM1.5G) offers 1.7 mA/cm² above the band gap of 3.02 eV, of which a film 500 nm thick on a mirror, with no reflection at its front, absorbs 1.0. With only the radiative loss of a perfect absorber with that gap, a film's efficiency would be 2.4%.", "A weaker band lies below the main absorption, and the onset at 1 per μm may be either's.", "The remaining notes are on the crystal's structure and ground state.", "Its volume ends 6% smaller than in the measured structure from which it began. The calculation leaves out thermal and zero-point expansion."]}, "run_times": {"this_property": ["HSE06 single point with band energies (76 atoms, 18 k-points, bands at 8 k-points): 87 s on 32 vCPUs (Intel Xeon).", "r²SCAN+rVV10 single point with independent-particle optics (76 atoms, 36 k-points, 282 bands, k·p interpolation between the k-points): 88 s on 16 vCPUs (Intel Xeon).", "r²SCAN+rVV10 single point with independent-particle optics (76 atoms, 36 k-points, 1 k-point for the optics, 97 empty bands): 65 s on 16 vCPUs (Intel Xeon).", "Together these used 87 vCPU-minutes."]}}